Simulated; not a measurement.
{"formula": "MgSnF4", "space_group": "C2/c", "property": "dielectric response", "method": {"name": "r²SCAN perturbation theory, at 0 K", "program": "dft", "known_error": "In our tests against measurements, in r²SCAN, electronic permittivities of main-group and closed-shell compounds were typically 4% too high (65 crystals)."}, "notes": ["The indices and the reflectance, at normal incidence, hold well below the gap and above the vibrations, and the polarisability is by Clausius and Mossotti's relation. A single permittivity is a mean over directions, and the single index and the reflectance follow from the mean electronic permittivity. The principal indices are listed lowest first, and the birefringence is their spread.", "Tensors have x along a and y in the plane of a and b, and a Born tensor is that of the atom at its site's listed position, with a row for each direction of the field. An element's sites are numbered in the structure's order.", "The listed frequencies are harmonic, at Γ and transverse, with each degenerate set given once, and a negative one is imaginary. Stability away from Γ wasn't calculated.", "The values leave out spin–orbit coupling.", "The remaining notes are on the crystal's structure and ground state.", "The gap of a halide in r²SCAN is typically 25 to 35% too narrow, by our tests."], "caution": "Some of these results are doubtful; see the notes after them.", "structure": {"cell": {"a": 11.641, "b": 5.588, "c": 5.428, "beta": 109.65}, "sites": [["Mg", "4e", 0, 0.1736, 0.25], ["Sn", "4c", 0.25, 0.25, 0], ["F", "8f", 0.1007, 0.0724, 0.6237], ["F", "8f", 0.1268, 0.399, 0.2451]], "relaxed_in": "r²SCAN", "starting_structure": "a calculated one from the Alexandria database"}, "values": {"static_permittivity": null, "electronic_permittivity": 2.87, "ionic_permittivity": null, "refractive_index": 1.7, "principal_refractive_indices": [1.642, 1.721, 1.721], "birefringence": 0.079, "reflectance_below_the_gap": 0.067, "electronic_polarisability_Å3_per_formula_unit": 7.63, "static_permittivity_tensor": null, "electronic_permittivity_tensor": [[2.74, 0, -0.09], [0, 2.96, 0], [-0.09, 0, 2.92]], "born_charges_e": [{"site": "Mg", "mean": 2.24, "tensor": [[2.65, 0, 0.19], [0, 1.98, 0], [0.17, 0, 2.08]]}, {"site": "Sn", "mean": 3.26, "tensor": [[2.88, -0.09, -0.23], [-0.31, 3.31, 0.39], [-0.2, 0.17, 3.58]]}, {"site": "F1", "mean": -1.37, "tensor": [[-1.3, 0, -0.28], [0, -1.19, -0.44], [-0.31, -0.38, -1.63]]}, {"site": "F2", "mean": -1.38, "tensor": [[-1.47, -0.01, 0.3], [-0.1, -1.45, -0.62], [0.33, -0.6, -1.21]]}], "infrared_active_frequencies_cm-1": [-113, -52, 52, 75, 104, 121, 130, 136, 155, 162, 175, 230, 235, 253, 322, 377, 397, 432], "permittivity_that_each_adds": null, "other_optical_frequencies_cm-1": [102, 104, 142, 156, 206, 236, 267, 280, 305, 306, 339, 414, 433, 440, 456], "highest_polar_longitudinal_frequency_cm-1": 558}, "ground_state": {"method": "r²SCAN", "program": "dft", "energy_above_hull_meV_per_atom": 133, "magnetic_order": "none"}, "notes_on_the_results": {"notes": ["The static permittivity is too unsure to count as a result. A vibration at Γ is imaginary, at 113i cm⁻¹, so in r²SCAN the crystal would distort, unless zero-point motion or heat holds it. The ions' response holds only at a minimum. Moving the atoms along the vibration at 113i cm⁻¹ would lower the space group to C2. From the electrons and the real vibrations alone, the static permittivity would be 38.0 along b, and from 9.77 to 16.6 in the plane of a and c, with a mean of 21.4. That leaves out a polar vibration that came out imaginary or at zero, so a real crystal's value may be far higher for a field along that vibration's dipole.", "The lowest optical vibration's kinetic energy is 57% Sn and 38% F, and the highest one's 88% F and 12% Mg.", "By site, the lowest vibration's kinetic energy is 57% Sn and 36% F2.", "The structure's symmetry forbids piezoelectricity.", "The remaining notes are on the crystal's structure and ground state.", "Another structure of this formula, one from Alexandria in space group P-1, lies 105 meV per atom below the crystal."]}, "run_times": {"this_property": ["r²SCAN DFPT Γ-point phonons, permittivity and Born charges with their ground state (12 atoms, 60 k-points, further k-points of its own for the field's response): 26 s on 16 vCPUs (Intel Xeon)."]}}